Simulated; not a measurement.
{"material": "amorphous Ge₉Te₈₄S₇", "family": "infrared chalcogenide glasses", "design": {"base": "Te", "second": "Ge", "second_percent": 9, "third": "S", "third_percent": 7, "fourth": null, "fourth_percent": 0}, "nominal_atomic_percent": {"Ge": 9.0, "S": 7.0, "Te": 84.0}, "method": "One cell of this glass, which learned potentials quenched from the melt and DFT then relaxed. One cell's values scatter about the glass's. The melts were cooled under a load, which was chosen to bring six trial glasses near their measured densities. So fast a quench leaves more disorder than a real glass has, and the composition may really crystallise or unmix. VASP then calculated the cells in r²SCAN+rVV10 at one k-point, without spin. A cell counts as relaxed if no force is over 0.15 eV/Å. A learned potential proposes how the ions follow a strain or a field, and directions in which it slides are pinned. That can leave one cell's modulus a fifth too high. The moduli are Voigt's averages, an upper bound. Neighbours are counted within 0.4 Å of the sum of their covalent radii but not across four-membered rings, and their means are over the atoms. The mean bond length averages each kind of bond's median. The formation energy is from the elements' crystals and molecules, whose runs had their own cutoff and k-meshes, with no correction. The electrons' responses are plain r²SCAN's. The spectrum is of independent electrons on a finer mesh, with the empty bands raised by HSE06's shift. Tauc's line is fitted where α is 100,000 to 400,000 per cm. The index is at 1550 nm, from that spectrum alone. The index leaves out the defects' absorption, below the Tauc gap or under 0.25 eV in r²SCAN. A nearly gapless cell's index can be a fifth from the others'.", "check_against_measurements": {"summary": "Against measurements on chalcogenide films and glasses, this method's mean error, and its root-mean-square error in a change, were: density 3% low and 4% (32 cases, and 1 with no value); Young's modulus 14% low and 20% (32 cases); index 7% high and 11% (18 cases); dielectric constant κ 4% high and 24% (8 cases, and 2 with no value); Tauc gap 22% low and 29% (27 cases). Over amorphous materials of all sorts, they were 1% high and 2% for 50 bond lengths, and 1% high and 13% for 53 coordination numbers. Between like materials the Tauc gap did no better than predicting no change. There were too few cases to judge dielectric constant κ. No formation energy or thermal conductivity was compared.", "properties": {"density": {"bar": "met", "least_change_taken_as_resolved": "10%"}, "Young's modulus": {"bar": "missed, with an error in a change of 20%, against a bar of 13% and 44% for predicting no change", "least_change_taken_as_resolved": "22%"}, "refractive index": {"bar": "missed, with an error in a change of 11%, against a bar of 3.5% and 22% for predicting no change", "least_change_taken_as_resolved": "13%"}, "mean bond length": {"bar": "missed, with an error in a change of 2.7% among films, against a bar of 2% and 22% for predicting no change", "least_change_taken_as_resolved": "4%"}, "mean coordination number": {"bar": "missed, with an error in a change of 13% (15% among films), against a bar of 10% and 69% for predicting no change", "least_change_taken_as_resolved": "17%"}}, "failed": {"Tauc gap, between like materials": "an error in a change of 29%, against a bar of 9% and 24% for predicting no change"}}, "atoms_in_the_cell": {"Ge": 9, "S": 7, "Te": 84}, "density_g_per_cm3": 5.415, "youngs_modulus_gpa": 18.412, "mean_coordination": 2.46, "mean_bond_length_angstrom": 2.74, "formation_energy_ev_per_atom": 0.065, "bulk_modulus_gpa": 16.383, "shear_modulus_gpa": 7.013, "failures": [], "structure_from_the_learned_potential": {"cubic_cell_side_angstrom": 15.062, "positions_angstrom": {"Ge": [[13.514, 10.851, 4.42], [1.652, 1.372, 13.062], [9.377, 0.115, 4.748], [12.893, 7.872, 6.116], [7.488, 1.29, 2.109], [11.652, 3.697, 11.757], [14.983, 3.435, 10.952], [3.063, 3.247, 0.458], [2.086, 15.047, 1.077]], "S": [[12.91, 10.1, 6.435], [9.625, 1.382, 2.784], [13.657, 4.347, 12.48], [0.174, 1.257, 11.415], [3.931, 1.248, 0.957], [1.103, 3.052, 14.436], [1.427, 14.458, 14.057]], "Te": [[7.221, 13.953, 13.813], [0.532, 12.649, 10.7], [7.215, 1.558, 14.574], [8.839, 8.918, 10.362], [8.96, 8.252, 7.472], [10.927, 7.216, 4.464], [0.927, 13.3, 6.534], [10.277, 11.626, 7.12], [8.661, 2.017, 6.54], [11.714, 1.012, 5.907], [2.044, 4.904, 11.089], [3.726, 9.142, 2.31], [0.069, 0.827, 7.771], [12.521, 13.665, 12.399], [12.183, 12.245, 14.762], [11.702, 10.312, 2.577], [12.291, 2.819, 3.883], [5.618, 8.127, 7.919], [8.701, 10.099, 13.271], [2.671, 4.591, 2.623], [10.514, 4.287, 0.643], [6.585, 14.027, 2.9], [10.271, 12.867, 11.082], [7.821, 4.855, 0.775], [10.357, 8.437, 14.674], [6.553, 11.603, 10.824], [6.946, 2.545, 10.141], [3.958, 11.588, 13.98], [8.421, 12.939, 1.123], [10.074, 4.71, 5.505], [1.549, 2.289, 5.804], [5.727, 5.193, 7.079], [5.822, 10.18, 0.816], [13.432, 5.938, 2.45], [14.669, 6.747, 9.468], [0.931, 6.225, 1.224], [11.383, 14.505, 1.168], [10.559, 6.027, 11.549], [9.126, 0.964, 10.817], [7.678, 10.403, 4.367], [4.632, 12.168, 5.132], [13.787, 13.391, 4.628], [3.895, 6.914, 14.68], [0.357, 12.005, 1.521], [6.485, 6.789, 11.112], [3.382, 2.985, 9.586], [8.032, 8.415, 2.446], [2.053, 7.952, 12.66], [6.671, 6.668, 4.336], [1.247, 10.126, 14.498], [11.418, 2.223, 9.589], [0.496, 9.551, 3.469], [5.923, 11.731, 7.59], [0.169, 1.116, 2.458], [2.956, 7.808, 8.726], [5.87, 2.292, 6.109], [8.16, 4.782, 12.163], [4.647, 4.387, 13.728], [14.937, 9.195, 10.801], [2.984, 12.767, 1.974], [6.577, 3.562, 2.995], [4.843, 8.715, 4.956], [4.08, 1.723, 12.182], [1.847, 9.99, 7.469], [8.605, 5.517, 7.86], [10.211, 2.424, 13.543], [5.109, 14.035, 11.211], [5.532, 0.44, 8.744], [4.268, 10.061, 11.644], [13.722, 13.079, 8.765], [3.365, 14.606, 5.52], [8.214, 13.351, 7.736], [14.32, 4.648, 4.729], [2.743, 12.212, 9.018], [13.952, 8.632, 0.134], [12.109, 7.118, 8.486], [14.028, 3.489, 8.539], [0.386, 7.513, 5.557], [10.008, 12.069, 3.983], [12.623, 8.926, 12.74], [6.44, 8.183, 13.729], [2.57, 4.555, 7.06], [11.204, 10.567, 9.808], [13.379, 1.215, 0.432]]}}, "structure_relaxed_by_dft": {"cubic_cell_side_angstrom": 15.264, "positions_angstrom": {"Ge": [[13.754, 11.038, 4.553], [1.807, 1.406, 13.294], [9.789, 0.217, 4.672], [13.106, 8.04, 6.241], [7.636, 1.432, 2.159], [11.749, 3.658, 11.958], [15.185, 3.373, 11.202], [3.128, 3.31, 0.523], [2.286, 15.22, 1.11]], "S": [[13.115, 10.273, 6.559], [9.82, 1.507, 2.706], [13.79, 4.174, 12.756], [0.305, 1.212, 11.657], [4.063, 1.338, 1.068], [1.192, 3.08, 14.667], [1.592, 14.679, 14.301]], "Te": [[7.119, 14.175, 14.176], [0.536, 12.651, 10.89], [7.302, 1.642, 14.792], [8.796, 8.856, 10.553], [8.928, 8.234, 7.663], [11.163, 7.434, 4.523], [0.806, 13.515, 6.676], [10.314, 11.813, 7.363], [8.956, 2.063, 6.528], [12.239, 1.197, 5.491], [2.016, 4.92, 11.217], [3.836, 9.058, 2.314], [15.229, 0.787, 7.956], [12.646, 13.736, 12.605], [12.573, 12.43, 15.059], [11.937, 10.499, 2.734], [12.274, 3.265, 3.627], [5.547, 8.043, 8.022], [8.687, 10.148, 13.57], [2.642, 4.799, 2.571], [10.557, 4.402, 0.417], [6.732, 14.371, 3.03], [10.268, 12.885, 11.564], [7.799, 4.869, 0.504], [10.513, 8.637, 14.947], [6.53, 11.738, 10.988], [7.063, 2.493, 10.128], [3.985, 11.619, 14.201], [8.496, 13.269, 1.174], [10.318, 4.902, 5.406], [1.384, 2.315, 5.872], [5.822, 5.178, 7.026], [5.942, 10.232, 0.94], [13.709, 6.235, 2.25], [14.697, 6.693, 9.7], [1.042, 6.505, 1.07], [11.736, 14.657, 1.243], [10.738, 6.045, 11.717], [9.196, 0.899, 10.905], [8.038, 10.5, 4.658], [4.691, 12.366, 5.139], [13.85, 13.615, 4.711], [3.79, 7.013, 14.673], [0.594, 12.125, 1.68], [6.626, 6.886, 11.263], [3.397, 3.055, 9.66], [8.032, 8.702, 2.573], [1.829, 8.177, 12.603], [6.689, 6.807, 4.487], [1.352, 10.19, 14.704], [11.556, 2.16, 9.8], [0.598, 9.778, 3.637], [5.885, 11.841, 7.611], [0.412, 1.026, 2.574], [2.97, 8.008, 9.025], [6.259, 2.33, 5.901], [8.281, 4.798, 12.124], [4.739, 4.482, 14.009], [14.98, 9.285, 10.859], [3.25, 12.929, 1.965], [6.737, 3.755, 2.962], [4.727, 8.762, 5.021], [4.214, 1.746, 12.377], [1.825, 10.049, 7.557], [8.704, 5.505, 7.874], [10.432, 2.31, 13.806], [5.131, 14.241, 11.151], [5.591, 0.437, 8.751], [4.233, 10.241, 11.741], [13.906, 13.451, 9.085], [3.221, 14.708, 5.608], [8.171, 13.488, 7.833], [14.498, 4.784, 4.499], [2.658, 12.273, 9.103], [14.04, 8.877, 0.144], [12.249, 7.158, 8.556], [14.183, 3.476, 8.821], [0.368, 7.577, 5.665], [10.172, 12.249, 4.024], [12.691, 8.986, 12.976], [6.497, 8.312, 13.996], [2.653, 4.421, 7.157], [11.099, 10.755, 9.962], [13.72, 1.231, 0.67]]}}, "run_times": ["melt and quench on a learned NEP in LAMMPS, and an anneal on PET-MAD-S 1.6, 6 runs (100 atoms): 689 to 993 s each on 4 vCPUs (AMD EPYC, Intel Xeon).", "r²SCAN+rVV10 relaxation in VASP, 6 runs (100 atoms): 852 to 3,735 s each on 16 vCPUs (AMD EPYC, Intel Xeon).", "r²SCAN response to a field in VASP, with no result, 3 runs: 124 to 209 s each on 16 vCPUs (AMD EPYC, Intel Xeon).", "r²SCAN+rVV10 elastic constants in VASP, 6 runs (100 atoms): 1,126 to 2,383 s each on 16 vCPUs (AMD EPYC).", "HSE06 levels in VASP, 4 runs (100 atoms): 216 to 411 s each on 16 vCPUs (AMD EPYC).", "r²SCAN optical spectrum in VASP, 4 runs (100 atoms): 764 to 1,092 s each on 16 vCPUs (AMD EPYC).", "r²SCAN response to a field in VASP (100 atoms): 3,702 s on 16 vCPUs (AMD EPYC).", "r²SCAN+rVV10 force constants in VASP (100 atoms): 645 s on 16 vCPUs (Intel Xeon)."]}